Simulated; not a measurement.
{"material": "amorphous Ta₇₈Ti₁₇Si₅ oxide", "family": "optical oxide films and glasses", "design": {"base": "Ta", "second": "Si", "second_percent": 5, "third": "Ti", "third_percent": 17, "fourth": null, "fourth_percent": 0}, "nominal_atomic_percent": {"O": 70.5, "Si": 1.47, "Ta": 23.01, "Ti": 5.01}, "method": "One cell of this glass, which learned potentials quenched from the melt and DFT then relaxed. One cell's values scatter about the glass's. Springs kept the hot anions from pairing. So fast a quench leaves more disorder than a real glass has, and the composition may really crystallise or unmix. VASP then calculated the cells in r²SCAN+rVV10 at one k-point, without spin. A cell counts as relaxed if no force is over 0.15 eV/Å. A learned potential proposes how the ions follow a strain or a field, and directions in which it slides are pinned. That can leave one cell's modulus a fifth too high. The moduli are Voigt's averages, an upper bound. Neighbours are counted within 1.32 times the cation's usual distance to its three nearest anions, and their means are over the cations. The mean bond length averages each kind of bond's median. The formation energy is from the elements' crystals and molecules, whose runs had their own cutoff and k-meshes, with no correction. The electrons' responses are plain r²SCAN's. The spectrum is of independent electrons on a finer mesh, with the empty bands raised by HSE06's shift. Tauc's line is fitted where α is 30,000 to 200,000 per cm, and no gap is given where it ends well below the cells' lowest transitions. The index is at 633 nm, from ε∞ in a finite field, with that spectrum's dispersion.", "check_against_measurements": {"summary": "Against measurements on dense films and bulk glasses of oxides and oxynitrides, this method's mean error, and its root-mean-square error in a change, were: density 1% low and 5% (45 cases); Young's modulus 18% low and 21% (29 cases); index 1% high and 3% (34 cases); dielectric constant κ 3% low and 37% (76 cases); Tauc gap 13% low and 23% (31 cases, and 1 with no value). Over amorphous materials of all sorts, they were 1% high and 2% for 50 bond lengths, and 1% high and 13% for 53 coordination numbers. No formation energy or thermal conductivity was compared.", "properties": {"density": {"bar": "met", "least_change_taken_as_resolved": "12%"}, "Young's modulus": {"bar": "missed, with an error in a change of 21% (23% among films), against a bar of 11% and 64% for predicting no change", "least_change_taken_as_resolved": "26%"}, "refractive index": {"bar": "missed, with an error in a change of 4.1% among films, against a bar of 3.5% and 19% for predicting no change", "least_change_taken_as_resolved": "7%"}, "dielectric constant κ": {"bar": "missed, with an error in a change of 37% (45% among films), against a bar of 15% and 90% for predicting no change", "least_change_taken_as_resolved": "57%"}, "Tauc gap": {"bar": "missed, with an error in a change of 23%, against a bar of 9% and 39% for predicting no change", "least_change_taken_as_resolved": "26%"}, "mean bond length": {"bar": "missed, with an error in a change of 2.7% among films, against a bar of 2% and 22% for predicting no change", "least_change_taken_as_resolved": "4%"}, "mean coordination number": {"bar": "missed, with an error in a change of 13% (15% among films), against a bar of 10% and 69% for predicting no change", "least_change_taken_as_resolved": "17%"}}}, "atoms_in_the_cell": {"O": 69, "Si": 2, "Ta": 22, "Ti": 5}, "density_g_per_cm3": 6.572, "youngs_modulus_gpa": 83.315, "mean_coordination": 5.345, "mean_bond_length_angstrom": 1.92, "formation_energy_ev_per_atom": -3.045, "bulk_modulus_gpa": 67.257, "shear_modulus_gpa": 32.204, "failures": [], "structure_from_the_learned_potential": {"cubic_cell_side_angstrom": 11.102, "positions_angstrom": {"O": [[1.605, 9.97, 3.98], [8.113, 4.19, 2.732], [4.225, 0.556, 5.076], [2.02, 5.825, 1.919], [10.383, 5.833, 8.073], [9.044, 10.5, 8.215], [9.691, 1.216, 6.384], [7.728, 2.197, 8.628], [8.641, 6.257, 1.669], [6.117, 5.238, 1.2], [3.364, 8.965, 2.262], [6.835, 10.977, 9.911], [1.506, 9.119, 0.172], [6.45, 4.807, 4.366], [1.618, 3.247, 9.98], [3.204, 1.085, 9.518], [8.41, 5.213, 10.411], [7.634, 9.885, 3.983], [5.589, 1.855, 10.761], [5.2, 11.088, 2.854], [2.759, 0.955, 2.89], [3.856, 3.177, 4.643], [10.864, 2.314, 8.467], [10.827, 4.727, 0.52], [1.858, 5.055, 7.384], [0.369, 9.953, 6.363], [9.774, 9.294, 10.44], [9.377, 1.058, 10.283], [7.191, 5.014, 7.591], [1.769, 4.619, 4.537], [1.405, 6.036, 10.08], [0.912, 0.036, 8.865], [4.468, 9.932, 10.907], [8.711, 8.415, 6.691], [3.633, 4.505, 11.1], [4.628, 2.982, 1.843], [7.936, 7.248, 3.854], [4.492, 3.786, 7.255], [9.373, 9.081, 2.021], [5.959, 7.474, 5.693], [5.972, 4.239, 9.618], [6.323, 2.022, 3.669], [3.559, 7.363, 0.148], [2.913, 10.441, 7.075], [5.288, 1.182, 7.835], [10.312, 8.218, 4.505], [6.872, 2.8, 6.109], [6.38, 10.029, 6.213], [0.114, 1.749, 4.162], [10.033, 2.68, 1.734], [4.898, 9.788, 8.47], [5.175, 6.807, 3.15], [2.68, 8.309, 8.803], [7.723, 3.068, 0.396], [9.299, 3.458, 5.071], [5.529, 7.013, 9.416], [3.824, 5.806, 5.765], [1.598, 3.123, 1.616], [0.192, 0.201, 1.374], [2.121, 7.202, 4.056], [8.584, 1.356, 3.996], [7.707, 0.359, 1.491], [1.51, 7.697, 6.639], [0.039, 8.337, 8.576], [0.314, 7.886, 1.816], [3.959, 9.096, 5.0], [2.208, 2.435, 7.009], [10.909, 5.923, 3.357], [8.043, 7.572, 9.083]], "Si": [[9.797, 1.913, 4.95], [1.421, 5.777, 3.481]], "Ta": [[6.215, 3.3, 7.754], [7.655, 1.236, 10.942], [4.401, 2.003, 3.355], [0.44, 1.845, 2.28], [7.457, 8.627, 5.408], [4.342, 7.22, 4.749], [4.765, 10.855, 6.701], [4.936, 0.304, 9.784], [2.897, 4.1, 6.114], [9.732, 7.4, 2.816], [9.048, 4.363, 0.953], [10.823, 9.538, 0.791], [0.89, 8.643, 5.094], [0.888, 6.449, 8.257], [7.148, 5.908, 9.23], [6.888, 5.792, 2.848], [1.629, 1.899, 8.695], [9.334, 1.247, 8.28], [3.471, 10.34, 3.513], [1.436, 9.626, 7.91], [1.701, 4.604, 0.218], [4.269, 8.354, 9.792]], "Ti": [[5.257, 3.851, 0.275], [9.306, 8.762, 8.597], [7.579, 3.29, 4.446], [7.161, 0.331, 3.198], [2.271, 7.866, 1.285]]}}, "structure_relaxed_by_dft": {"cubic_cell_side_angstrom": 11.078, "positions_angstrom": {"O": [[1.585, 9.965, 3.977], [8.12, 4.196, 2.744], [4.207, 0.583, 5.056], [2.026, 5.824, 1.926], [10.326, 5.818, 8.053], [9.008, 10.474, 8.186], [9.671, 1.202, 6.367], [7.706, 2.176, 8.634], [8.61, 6.255, 1.658], [6.118, 5.237, 1.171], [3.346, 8.932, 2.275], [6.824, 10.922, 9.885], [1.501, 9.094, 0.135], [6.42, 4.781, 4.34], [1.627, 3.245, 9.968], [3.186, 1.062, 9.494], [8.423, 5.159, 10.388], [7.648, 9.872, 3.973], [5.585, 1.839, 10.726], [5.181, 11.058, 2.842], [2.733, 0.97, 2.875], [3.847, 3.2, 4.618], [10.841, 2.346, 8.432], [10.825, 4.725, 0.55], [1.85, 5.054, 7.38], [0.343, 9.943, 6.358], [9.734, 9.287, 10.412], [9.386, 1.046, 10.264], [7.191, 4.984, 7.568], [1.742, 4.608, 4.537], [1.389, 6.045, 10.072], [0.873, 0.048, 8.858], [4.459, 9.881, 10.87], [8.697, 8.376, 6.697], [3.646, 4.514, 11.065], [4.629, 2.973, 1.82], [7.905, 7.231, 3.843], [4.479, 3.777, 7.23], [9.358, 9.089, 2.016], [5.945, 7.474, 5.684], [5.971, 4.203, 9.584], [6.312, 2.013, 3.655], [3.555, 7.326, 0.141], [2.89, 10.423, 7.059], [5.279, 1.178, 7.82], [10.234, 8.232, 4.499], [6.87, 2.767, 6.094], [6.379, 10.021, 6.181], [0.148, 1.742, 4.175], [10.048, 2.669, 1.757], [4.877, 9.744, 8.425], [5.156, 6.803, 3.143], [2.664, 8.268, 8.769], [7.693, 3.043, 0.438], [9.3, 3.461, 5.061], [5.514, 6.956, 9.381], [3.817, 5.8, 5.756], [1.632, 3.143, 1.624], [0.231, 0.212, 1.36], [2.1, 7.199, 4.07], [8.575, 1.369, 3.984], [7.703, 0.338, 1.479], [1.484, 7.686, 6.624], [0.026, 8.322, 8.569], [0.311, 7.877, 1.8], [3.955, 9.108, 5.012], [2.203, 2.426, 6.978], [10.871, 5.92, 3.351], [8.015, 7.549, 9.102]], "Si": [[9.797, 1.913, 4.94], [1.411, 5.774, 3.482]], "Ta": [[6.201, 3.271, 7.735], [7.646, 1.223, 10.903], [4.39, 2.012, 3.347], [0.5, 1.836, 2.298], [7.461, 8.603, 5.393], [4.318, 7.218, 4.742], [4.752, 10.824, 6.674], [4.925, 0.287, 9.757], [2.883, 4.093, 6.11], [9.707, 7.391, 2.802], [9.042, 4.334, 0.973], [10.796, 9.54, 0.779], [0.853, 8.635, 5.08], [0.86, 6.44, 8.249], [7.15, 5.865, 9.216], [6.864, 5.792, 2.836], [1.621, 1.904, 8.676], [9.323, 1.246, 8.264], [3.454, 10.328, 3.512], [1.42, 9.611, 7.905], [1.71, 4.603, 0.232], [4.265, 8.307, 9.747]], "Ti": [[5.258, 3.841, 0.268], [9.267, 8.738, 8.593], [7.578, 3.28, 4.435], [7.15, 0.329, 3.182], [2.267, 7.851, 1.258]]}}, "run_times": ["melt and quench on the learned potential PET-MAD-S 1.6 (with VASP's single points, to correct its pressure), 6 runs (98 to 102 atoms): 4,480 to 5,331 s each on 4 vCPUs (AMD EPYC, Intel Xeon).", "r²SCAN+rVV10 relaxation in VASP, 6 runs (98 to 102 atoms): 539 to 2,917 s each on 16 vCPUs (AMD EPYC, Intel Xeon).", "r²SCAN response to a field in VASP, 4 runs (98 to 102 atoms): 1,662 to 3,393 s each on 16 vCPUs (AMD EPYC, Intel Xeon).", "r²SCAN+rVV10 force constants in VASP, 4 runs (98 to 102 atoms): 557 to 1,284 s each on 16 vCPUs (AMD EPYC, Intel Xeon).", "r²SCAN+rVV10 elastic constants in VASP, 6 runs (98 to 102 atoms): 967 to 2,446 s each on 16 vCPUs (AMD EPYC, Intel Xeon).", "HSE06 levels in VASP, 4 runs (98 to 102 atoms): 180 to 473 s each on 16 vCPUs (AMD EPYC, Intel Xeon).", "r²SCAN optical spectrum in VASP, 4 runs (98 to 102 atoms): 637 to 1,146 s each on 16 vCPUs (AMD EPYC, Intel Xeon)."]}